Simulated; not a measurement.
{"material": "YZn on AlGaN₂(10-10)", "family": "contacts to nitride semiconductors", "design": {"semiconductor": "AlGaN2", "face": "(10-10)", "contact": "YZn"}, "name": "YZn on AlGaN₂(10-10)", "semiconductor": "AlGaN2", "semiconductor_face": "(10-10)", "contact": "YZn", "contact_structure": "relaxed from COD 1541248", "contact_space_group": "Pm-3m", "spin": "none, so any magnetic order is left out", "terminating_element": null, "segregated_element": null, "method": "Periodic cells of alternating semiconductor and contact, each with two interfaces and its own orientation of the contact, which takes the strain. The learned potential PET-MAD chose each cell's endings and arrangement. Our DFT code then relaxed all but the semiconductor's middle in r²SCAN (PAW, 480 eV). A barrier joins r²SCAN's Fermi level to the bulk's HSE06 band edges through the electrostatic potential in that middle, with spin–orbit coupling in the valence edge. It is the named face's, and the interface energy is the mean of that face's and the opposite one's. The interface energy is against the bulk semiconductor and the strained contact, whose strain energy is the learned potential's, at the chemical potentials given, which are in the middle of any range that is left free, and against the pure element for any added atoms. That with no reservoir has each cell at the potentials that favour it least, of those that the two crystals allow with the difference between the two mixed elements held as given. A relaxation has settled once its forces are under 0.12 eV/Å and the next step promises under 0.03 eV, or once they are under 0.35 eV/Å and two steps have gained under 0.03 eV.", "check_against_measurements": {"summary": "This method failed its comparison with measurements on such contacts. Against published electron barriers of 13 contacts on GaN and AlN, it was 1.16 eV off (root mean square), though studies of n-type and p-type layers differ by more than that among themselves. Within one study, the difference between two contacts was 1.00 eV off, which is worse than the 0.42 eV of predicting none. AlGaN₂, BN, most compounds and interface energies are unchecked. That comparison came before the search was made to favour stoichiometric faces, and a rerun of most of its cases was still worse than predicting none. The calculated gaps of GaN and AlN are 3.15 and 5.61 eV, against a measured 3.43 (Liu et al., MRS Proceedings) and 6.02 (Physical Review B 82, 075208, 2010). So these values are this method's, and aren't known to be a real contact's.", "properties": {}}, "notes": ["this face is nonpolar, but the ordered crystal's two sides differ, so the barrier is one side's, and is rough, as the potential's slope in the semiconductor's middle is followed in a straight line to the face", "every interface is clean and at 0 K; the search lets the outer 3 to 4 Å of each crystal mix, which for a reactive metal can take up most or all of the contact, as that may be only 11 Å thick", "the search is short and can miss the lowest arrangement, and the barriers have no image lowering or band bending", "the k-mesh is shifted to leave out the zone's centre, so states at a band's very edge aren't sampled; a negative barrier means that the Fermi level lies in the band, and its size is rough", "VASP supplied the band edges' small steps from the k-mesh to the true extrema, and the spin–orbit shift", "the two mixed elements' chemical potentials differ as the energies of formation of AlN and GaN do, or as nearly as the contact allows", "in choosing the cells, any more or less N than a stoichiometric face has was priced at whichever end of the semiconductor's range of chemical potentials favours it least", "AlGaN₂ is an ordered crystal, which stands for the alloy with equal parts"], "caution": "Some of these results are doubtful; see the notes after them.", "electron_barrier_eV": 2.33, "hole_barrier_eV": 1.85, "hse06_band_gap_eV": 4.18, "interface_energy_J_per_m2": -0.97, "interface_energy_with_no_reservoir_J_per_m2": -0.27, "values_are": "means over the cells", "cells_without_a_result": 0, "barrier_standard_error_eV": 0.27, "barrier_standard_error_is": "from the 0.27 eV by which such a contact's cells usually scatter", "chemical_potentials_against_the_elements_eV": {"Al": -2.6, "Ga": -0.65, "N": -0.65, "Y": -0.41, "Zn": -0.41}, "cells": [{"contact_face": "(100)", "contact_strains_percent": [1.1, -6.4], "area_angstrom2": 48.1, "formula": "Al23Ga24N51Y16Zn12", "electron_barrier_eV": 2.33, "hole_barrier_eV": 1.85, "interface_energy_J_per_m2": -0.97, "rough_electron_barrier_at_the_opposite_face_eV": 1.17, "k_mesh": [6, 4, 1], "largest_force_eV_per_angstrom": 0.065, "relaxation_settled": true, "thickest_mixed_layer_angstrom": 1.6, "contact_atoms": 28, "contact_atoms_over_3.6_angstrom_from_the_semiconductors": 11, "structure_from_the_learned_potential": {"lattice_angstrom": [[0.0, 5.098, 0.0], [-9.436, 0.0, 0.0], [-2.358, -0.968, 35.59]], "species": ["Zn", "Zn", "Zn", "Zn", "Y", "Ga", "Ga", "N", "Y", "N", "Y", "N", "Y", "Al", "N", "N", "N", "Al", "Al", "N", "N", "N", "Ga", "Ga", "Ga", "Al", "N", "Al", "N", "Al", "N", "Ga", "N", "Ga", "N", "Ga", "N", "Al", "N", "Al", "N", "Al", "N", "Ga", "N", "Ga", "N", "Ga", "N", "Al", "N", "Al", "N", "Al", "N", "Ga", "N", "Ga", "N", "Ga", "N", "Al", "N", "Al", "N", "Al", "N", "Ga", "N", "Ga", "N", "Ga", "N", "Al", "N", "Al", "N", "Al", "N", "Ga", "N", "Ga", "N", "Ga", "N", "Al", "Al", "Al", "N", "N", "N", "N", "N", "Ga", "N", "Ga", "Ga", "Al", "N", "N", "Al", "Y", "N", "N", "Ga", "N", "N", "Y", "Y", "Y", "Zn", "Zn", "Zn", "Zn", "Y", "Y", "Y", "Y", "Zn", "Zn", "Zn", "Zn", "Y", "Y", "Y", "Y"], "cartesian_positions_angstrom": [[-6.294, 1.593, -13.678], [-1.569, 2.254, -13.536], [-8.542, 3.142, -13.463], [-4.035, 3.136, -13.47], [-1.576, -0.259, -12.435], [-7.705, 5.106, -12.199], [-4.876, 5.107, -12.201], [-1.575, 0.594, -10.447], [-6.291, 2.312, -10.543], [-7.838, 0.701, -10.401], [-3.145, 2.204, -10.446], [-4.747, 0.7, -10.401], [-9.438, 2.204, -10.446], [-1.573, 5.042, -8.687], [-1.573, 3.139, -8.741], [-4.719, 3.156, -8.758], [-7.865, 3.156, -8.758], [-7.85, 5.056, -8.684], [-4.73, 5.055, -8.684], [-3.148, 0.558, -7.759], [0.001, 0.559, -7.76], [-6.292, 0.557, -7.741], [-6.292, 2.535, -7.686], [-3.152, 2.541, -7.665], [0.004, 2.541, -7.665], [-6.29, 0.013, -5.902], [-6.291, 3.215, -5.915], [-3.146, 0.018, -5.906], [-3.146, 3.221, -5.905], [-9.434, 0.018, -5.906], [-9.436, 3.221, -5.905], [-7.864, 2.55, -4.994], [-7.864, 0.584, -4.994], [-4.718, 2.55, -4.994], [-4.718, 0.584, -4.994], [-1.573, 2.55, -4.994], [-1.573, 0.584, -4.994], [-4.718, 0.012, -3.178], [-4.718, 3.217, -3.178], [-1.573, 0.012, -3.178], [-1.573, 3.217, -3.178], [-7.864, 0.012, -3.178], [-7.864, 3.217, -3.178], [-6.291, 2.55, -2.27], [-6.291, 0.584, -2.27], [-3.145, 2.55, -2.27], [-3.145, 0.584, -2.27], [-9.436, 2.55, -2.27], [-9.436, 0.584, -2.27], [-3.145, 0.012, -0.454], [-3.145, 3.217, -0.454], [-9.436, 0.012, -0.454], [-9.436, 3.217, -0.454], [-6.291, 0.012, -0.454], [-6.291, 3.217, -0.454], [-4.718, 2.55, 0.454], [-4.718, 0.584, 0.454], [-1.573, 2.55, 0.454], [-1.573, 0.584, 0.454], [-7.864, 2.55, 0.454], [-7.864, 0.584, 0.454], [-1.573, 0.012, 2.27], [-1.573, 3.217, 2.27], [-7.864, 0.012, 2.27], [-7.864, 3.217, 2.27], [-4.718, 0.012, 2.27], [-4.718, 3.217, 2.27], [-3.145, 2.55, 3.178], [-3.145, 0.584, 3.178], [-9.436, 2.55, 3.178], [-9.436, 0.584, 3.178], [-6.291, 2.55, 3.178], [-6.291, 0.584, 3.178], [-9.436, 0.012, 4.994], [-9.436, 3.217, 4.994], [-6.291, 0.012, 4.994], [-6.291, 3.217, 4.994], [-3.145, 0.012, 4.994], [-3.145, 3.217, 4.994], [-1.571, 2.553, 5.894], [-1.572, 0.588, 5.917], [-7.858, 2.555, 5.914], [-7.872, 0.59, 5.888], [-4.725, 2.555, 5.907], [-4.712, 0.592, 5.879], [-4.735, 5.118, 7.674], [-7.856, 5.117, 7.691], [-1.559, 5.111, 7.727], [-1.566, 3.216, 7.71], [-4.739, 3.227, 7.745], [-7.848, 3.224, 7.754], [-6.291, 0.621, 8.514], [-3.184, 0.6, 8.611], [-3.149, 2.562, 8.602], [-9.398, 0.59, 8.653], [-9.429, 2.555, 8.634], [-6.291, 2.563, 8.708], [-3.1, 5.106, 10.385], [-3.111, 3.247, 10.394], [-0.043, 3.241, 10.426], [-0.019, 5.109, 10.477], [-6.268, 0.193, 10.699], [-6.28, 2.839, 10.712], [-1.579, 0.671, 11.162], [-1.576, 2.602, 11.34], [-4.3, 0.34, 11.924], [-8.159, 0.355, 11.855], [-4.496, 2.775, 12.028], [-8.098, 2.721, 12.05], [-2.136, 0.273, 13.203], [-5.075, 0.269, 13.88], [-8.242, 0.147, 13.918], [-1.462, 2.823, 14.086], [-6.327, 3.097, 14.623], [-1.502, 0.367, 16.664], [-8.814, 2.863, 15.952], [-6.355, 0.486, 16.462], [-3.756, 2.827, 15.845], [-1.531, 2.973, 18.075], [-8.595, -0.174, 18.278], [-6.345, 3.096, 17.833], [-3.983, -0.194, 18.062], [-1.704, -0.154, 20.404], [-8.604, 2.396, 19.673], [-6.172, -0.175, 20.39], [-3.993, 2.374, 19.402]]}, "structure_relaxed_in_r2scan": {"lattice_angstrom": [[0.0, 5.098, 0.0], [-9.436, 0.0, 0.0], [-2.313, -0.887, 35.515]], "species": ["Zn", "Zn", "Zn", "Zn", "Y", "Ga", "Ga", "N", "Y", "N", "Y", "N", "Y", "Al", "N", "N", "N", "Al", "Al", "N", "N", "N", "Ga", "Ga", "Ga", "Al", "N", "Al", "N", "Al", "N", "Ga", "N", "Ga", "N", "Ga", "N", "Al", "N", "Al", "N", "Al", "N", "Ga", "N", "Ga", "N", "Ga", "N", "Al", "N", "Al", "N", "Al", "N", "Ga", "N", "Ga", "N", "Ga", "N", "Al", "N", "Al", "N", "Al", "N", "Ga", "N", "Ga", "N", "Ga", "N", "Al", "N", "Al", "N", "Al", "N", "Ga", "N", "Ga", "N", "Ga", "N", "Al", "Al", "Al", "N", "N", "N", "N", "N", "Ga", "N", "Ga", "Ga", "Al", "N", "N", "Al", "Y", "N", "N", "Ga", "N", "N", "Y", "Y", "Y", "Zn", "Zn", "Zn", "Zn", "Y", "Y", "Y", "Y", "Zn", "Zn", "Zn", "Zn", "Y", "Y", "Y", "Y"], "cartesian_positions_angstrom": [[-6.28, 1.482, -13.656], [-1.559, 2.27, -13.463], [-8.525, 3.093, -13.462], [-4.014, 3.109, -13.491], [-1.555, -0.25, -12.404], [-7.653, 4.949, -12.103], [-4.93, 4.944, -12.108], [-1.573, 0.605, -10.421], [-6.291, 2.304, -10.574], [-7.844, 0.723, -10.379], [-3.139, 2.205, -10.506], [-4.738, 0.716, -10.382], [-9.445, 2.209, -10.494], [-1.574, 5.049, -8.681], [-1.573, 3.148, -8.719], [-4.721, 3.172, -8.736], [-7.862, 3.173, -8.734], [-7.854, 5.071, -8.677], [-4.728, 5.07, -8.678], [-3.148, 0.569, -7.738], [0.002, 0.57, -7.738], [-6.291, 0.572, -7.722], [-6.291, 2.547, -7.698], [-3.151, 2.549, -7.684], [0.005, 2.55, -7.681], [-6.291, 0.015, -5.911], [-6.291, 3.215, -5.903], [-3.147, 0.018, -5.916], [-3.146, 3.218, -5.898], [-9.435, 0.019, -5.915], [-9.436, 3.219, -5.896], [-7.864, 2.55, -4.994], [-7.864, 0.584, -4.994], [-4.718, 2.55, -4.994], [-4.718, 0.584, -4.994], [-1.573, 2.55, -4.994], [-1.573, 0.584, -4.994], [-4.718, 0.012, -3.178], [-4.718, 3.217, -3.178], [-1.573, 0.012, -3.178], [-1.573, 3.217, -3.178], [-7.864, 0.012, -3.178], [-7.864, 3.217, -3.178], [-6.291, 2.55, -2.27], [-6.291, 0.584, -2.27], [-3.145, 2.55, -2.27], [-3.145, 0.584, -2.27], [-9.436, 2.55, -2.27], [-9.436, 0.584, -2.27], [-3.145, 0.012, -0.454], [-3.145, 3.217, -0.454], [-9.436, 0.012, -0.454], [-9.436, 3.217, -0.454], [-6.291, 0.012, -0.454], [-6.291, 3.217, -0.454], [-4.718, 2.55, 0.454], [-4.718, 0.584, 0.454], [-1.573, 2.55, 0.454], [-1.573, 0.584, 0.454], [-7.864, 2.55, 0.454], [-7.864, 0.584, 0.454], [-1.573, 0.012, 2.27], [-1.573, 3.217, 2.27], [-7.864, 0.012, 2.27], [-7.864, 3.217, 2.27], [-4.718, 0.012, 2.27], [-4.718, 3.217, 2.27], [-3.145, 2.55, 3.178], [-3.145, 0.584, 3.178], [-9.436, 2.55, 3.178], [-9.436, 0.584, 3.178], [-6.291, 2.55, 3.178], [-6.291, 0.584, 3.178], [-9.436, 0.012, 4.994], [-9.436, 3.217, 4.994], [-6.291, 0.012, 4.994], [-6.291, 3.217, 4.994], [-3.145, 0.012, 4.994], [-3.145, 3.217, 4.994], [-1.571, 2.55, 5.901], [-1.572, 0.587, 5.907], [-7.858, 2.552, 5.924], [-7.871, 0.59, 5.878], [-4.726, 2.553, 5.918], [-4.713, 0.592, 5.87], [-4.739, 5.116, 7.678], [-7.861, 5.116, 7.694], [-1.565, 5.109, 7.731], [-1.57, 3.214, 7.703], [-4.741, 3.225, 7.74], [-7.851, 3.223, 7.748], [-6.295, 0.616, 8.51], [-3.189, 0.6, 8.598], [-3.152, 2.559, 8.612], [-9.404, 0.591, 8.633], [-9.434, 2.55, 8.638], [-6.295, 2.559, 8.722], [-3.105, 5.109, 10.387], [-3.112, 3.251, 10.384], [-0.04, 3.24, 10.412], [-0.03, 5.109, 10.471], [-6.276, 0.187, 10.711], [-6.274, 2.839, 10.706], [-1.586, 0.684, 11.13], [-1.576, 2.612, 11.342], [-4.3, 0.362, 11.906], [-8.169, 0.38, 11.823], [-4.49, 2.781, 12.028], [-8.117, 2.703, 12.051], [-2.101, 0.316, 13.193], [-5.024, 0.251, 13.848], [-8.332, 0.105, 13.897], [-1.4, 2.88, 14.035], [-6.307, 3.13, 14.591], [-1.461, 0.346, 16.618], [-8.812, 2.854, 15.919], [-6.318, 0.509, 16.378], [-3.711, 2.839, 15.784], [-1.503, 2.967, 18.061], [-8.538, -0.189, 18.246], [-6.302, 3.127, 17.787], [-3.942, -0.19, 18.013], [-1.696, -0.081, 20.343], [-8.567, 2.418, 19.636], [-6.07, -0.113, 20.338], [-3.938, 2.392, 19.377]]}}], "notes_on_the_results": {"notes": ["in cell 1 one or more of the contact's atoms have at least four N neighbours, as in their nitride, which the mixed layer's thickness can miss; the barrier is that of this reacted interface", "in cell 1 the two interfaces together hold much more N than the semiconductor's formula gives, as the search could add and remove atoms; a real contact with less N to draw on could have another barrier", "in its cell the two crystals have mixed, so the interface isn't abrupt: the barrier there is that of the mixed layer found, and not of the contact's own crystal and face, and the interface energy includes the heat of that reaction, as far as this thin cell and short search let it go", "the search could add or remove atoms at the chemical potentials given, as if from a reservoir, and the interface energy includes what that gained; had the two crystals been their only source, with pure elements left over or the alloy's proportions shifted, the same cells would give −0.27 J/m², or less if those elements reacted in turn"]}, "run_times": ["structure search with the learned potential PET-MAD (126 atoms): 604 s on 16 vCPUs (AMD EPYC).", "r²SCAN relaxation in our DFT code (126 atoms): 228 s on 16 vCPUs (AMD EPYC).", "r²SCAN single point in our DFT code (126 atoms): 435 s on 16 vCPUs (AMD EPYC)."]}